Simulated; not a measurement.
{"formula": "YTaO4", "space_group": "I4_1/a", "property": "point defect", "of": {"defect": "Ho on Y's site"}, "method": {"name": "r²SCAN supercell at one k-point, searched from several starting structures in PBEsol, corrected for its size, and set against HSE06's band edges, with the 4f electrons of Ho held in the core, as many as Ho³⁺ has", "program": "VASP 6.6.1, with our DFT code for the band edges and the permittivity, and pydefect 0.10.1 for the correction", "known_error": "This sort of defect wasn't checked systematically, but donors' levels deeper than 0.1 eV were 0.4 eV from measured ones on average, and anion vacancies' 0.6 eV; any level at which the 4f shell of Ho gains or loses an electron is missing, and so is any charge that needs one; formation energies were 0.5 eV off for Schottky and Frenkel pairs, nearly all in halides, and a like calculation of neutral oxygen vacancies was 0.8 eV off."}, "notes": ["Charges from +2 to −2 were calculated, in a supercell of 60 atoms whose images lie 9.9 Å apart. There, at one mean-value k-point, away from Γ, VASP relaxed 17 defect structures with PBEsol, and then, with r²SCAN, the best at each charge that the defect held. A relaxation stops, often at its first step in the second functional, once it is predicted to gain under 4 meV more in the first or 8 meV in the second, and that gain is counted. One that runs out of steps may have up to 50 meV left. The size correction (after Kumagai and Oba) uses a static permittivity of 15 to 21 by axis.", "The 4f electrons of Ho are held in the core, so any band edge, level or trapping that they would bring is left out.", "O₂ is taken as no richer than at 1000 K and 1 bar, and all else is at 0 K.", "An electron that might trap itself beside it wasn't sought. This Ho has no valence electron left to give once the defect's charge is 0, so at +2 the further holes are on the host's atoms. Only the nearest neighbours are listed, so longer bonds may be left out. In such a compound of Ta, HSE06's gap may be too wide as well as too narrow, and the levels' depths err with it. The edges' error also passes into the formation energies of charged states, and of those with a shallow or localised carrier.", "The remaining notes are on the crystal's structure and ground state.", "In a wide-gap oxide of Ti, V, Nb, Ta, Mo or W, the gap in r²SCAN is typically 0 to 15% below the measured edge of absorption, by our tests."], "caution": "Some of these results are doubtful; see the notes after them.", "values": {"host_band_gap_eV": 6.06, "stable_charges": [0], "further_charges_may_be_stable": true, "transition_levels": [], "formation_energy_with_fermi_level_at_valence_band_top_eV": {"0": 0.21}, "formation_energy_with_fermi_level_in_mid_gap_eV": 0.21, "growth_for_these_energies": {"favours_the_defect": "most", "chemical_potentials_from_elements_at_0_K_eV": {"Ho": -3.17, "Y": -2.9}, "in_equilibrium_with": ["solid HoTaO₄ from the Materials Project"]}}, "structure": {"origin_choice": 2, "cell": {"a": 5.198, "c": 10.96}, "sites": [["Y", "4a", 0, 0.25, 0.125], ["Ta", "4b", 0, 0.25, 0.625], ["O", "16f", 0.1793, 0.0015, 0.7156]], "relaxed_in": "r²SCAN", "starting_structure": "a guess, made by putting other elements into another crystal's structure, and relaxing or resizing it with learned potentials"}, "ground_state": {"method": "r²SCAN", "program": "our DFT code", "energy_above_hull_meV_per_atom": 15, "magnetic_order": "none"}, "notes_on_the_results": {"notes": ["Aligned by the mean electrostatic potential, HSE06's valence-band top lies 0.71 eV below r²SCAN's, and its conduction-band bottom 0.40 eV above r²SCAN's, whose gap is 4.94 eV with the supercell's settings. These values leave out spin–orbit coupling, which narrows the ground state's gap by 0.02 eV. Unless it is said below, a deep level stays put while those edges move, so its depth changes by that edge's shift.", "At a charge of 0, it has 8 O at 2.32 to 2.36 Å, where Y had 8 O at 2.34 to 2.37 Å. At a charge of +2, it has 8 O at 2.24 to 2.43 Å, where Y had 8 O at 2.34 to 2.37 Å, and one O atom has moved 1.1 Å off its site, and two O have formed a bond of 1.51 Å.", "The following capture's numbers are only for information, and aren't settled, since the energy of one of its two charges isn't. At a charge of +1 the defect can capture an electron from the conduction-band bottom, which frees 5.56 eV. The atoms then move, by 4.0 amu^½ Å in mass-weighted distance, and give 1.22 eV to phonons, so the emission peaks at 4.34 eV. Of that relaxation, 0.35 eV is the correction for the cell's size, mostly for the ions' polarisation beyond it. The motion and its forces are only those within the cell. By the forces that set off that motion, the phonons' mean energy is 48 meV, and so the Huang–Rhys factor is 26. That makes the band 0.57 eV wide at half its height in the cold, and 0.67 eV at 300 K. The two states' parabolas cross 3.8 eV up, which is the classical barrier to capture without light. Any error in HSE06's gap passes into these energies. This capture is at the level (+1/0), 0.50 eV above the valence-band top and 5.56 eV below the conduction-band bottom. That isn't among the levels above, since the state at a charge of +1 misses being stable by 0.06 eV where it comes nearest. In that state the hole traps itself. 62% of its orbital is on one O, with 14% on another O nearby. The first O's 2 bonds to Ta, of 1.88 to 2.73 Å, lengthen by between 0.11 and 0.15 Å, its bond to Ho, of 2.33 Å, lengthens by 0.07 Å, and its bond to Y, of 2.37 Å, lengthens by 0.11 Å.", "At a charge of +2, but for the move of the valence-band top to HSE06's, holes are bound hardly more deeply than in the perfect crystal, if at all, and may lie on the host. So that charge isn't counted. Whether a charge more positive than 0 is stable isn't known, since that turns on an energy that this method can't give.", "These numbers aren't settled, and are only for information. With the Fermi level at the valence-band top, the formation energy came out at −0.91 eV at a charge of +2 and −0.29 eV at +1. Counted from the valence-band top, the runs put the level (+2/0) at 0.56 eV.", "The remaining notes are on the crystal's structure and ground state.", "The crystal lies 15 meV per atom above another structure of this formula, a measured one (COD 1535553) in space group P2/c."]}, "run_times": {"this_property": ["Our DFT code, r²SCAN single point (12 atoms, 75 k-points): 7 s on 4 vCPUs (Intel Xeon).", "Our DFT code, HSE06 single point with band energies (12 atoms, 32 k-points, bands at 4 k-points): 28 s on 16 vCPUs (Intel Xeon).", "Our DFT code, r²SCAN single point with band energies (12 atoms, 128 k-points, bands at 4 k-points): 9 s on 4 vCPUs (Intel Xeon).", "Our DFT code, r²SCAN DFPT Γ-point phonons, permittivity and Born charges with their ground state (12 atoms, 75 k-points, further k-points of its own for the field's response): 15 s on 16 vCPUs (AMD EPYC).", "pydefect, finite-size charge corrections, 19 runs: 2 to 4 s each on 4 vCPUs, summing to 51 s.", "Its runs, timed or not, include those on the perfect crystal, and any on an element, but not those behind its hull of competing phases."]}}